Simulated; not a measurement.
{"formula": "KP2TeO8", "space_group": "P-3", "property": "electric field gradients and quadrupole couplings", "method": {"name": "r²SCAN", "program": "dft", "known_error": "In our tests on 74 crystals, none a known magnet or with a U, 83 quadrupole couplings lay typically 10% from the measured ones, but small ones can be far off, and in four salts with nearly degenerate d orbitals Fe's Mössbauer splittings were mostly 1.6 to 3 times too large."}, "notes": ["The gradients are for atoms at rest. Vzz is the tensor's principal value of largest size. A coupling is the size of eQVzz/h, for the isotope's tabulated quadrupole moment Q (Stone, IAEA, INDC(NDS)-0833, 2021). A site's number counts its element's sites in the structure's order.", "Spin–orbit coupling is left out, which can move the gradients at and beside Te. In our tests it moved some heavy elements' by next to nothing, and Bi's in Bi₂Se₃ by over half.", "The gradients are those of the magnetic state, whose order, uneven filling of the orbitals or slight distortion can give a site a gradient or an asymmetry that the structure's symmetry forbids. Where it makes a site's atoms differ, the largest is given. An NQR line leaves out the hyperfine field of that order, which would split it.", "The remaining notes are on the crystal's structure and ground state.", "r²SCAN can choose the wrong magnetic order, or give one to a crystal that really has none."], "caution": "The crystal's structure or ground state is in some doubt; see the notes after the results.", "values": {"sites": {"K": {"Vzz_1e21_V_per_m2": 2.55, "asymmetry": 0.0, "Vzz_axis": "along c", "isotope": "39K", "quadrupole_coupling_size_MHz": 3.72, "highest_NQR_line_MHz": 1.86}, "P": {"Vzz_1e21_V_per_m2": -5.25, "asymmetry": 0.0}, "Te": {"Vzz_1e21_V_per_m2": 0.82, "asymmetry": 0.0}, "O1": {"Vzz_1e21_V_per_m2": 7.0, "asymmetry": 0.0, "isotope": "17O", "quadrupole_coupling_size_MHz": 4.33, "highest_NQR_line_MHz": 1.3}, "O2": {"Vzz_1e21_V_per_m2": 12.3, "asymmetry": 0.48, "isotope": "17O", "quadrupole_coupling_size_MHz": 7.64, "highest_NQR_line_MHz": 2.2}}}, "structure": {"cell": {"a": 4.841, "c": 8.593}, "sites": [["K", "1a", 0, 0, 0], ["P", "2d", "1/3", "2/3", 0.2871], ["Te", "1b", 0, 0, 0.5], ["O", "2d", "1/3", "2/3", 0.1148], ["O", "6g", 0.0442, 0.3552, 0.3545]], "relaxed_in": "r²SCAN", "starting_structure": "a calculated one from the Alexandria database"}, "ground_state": {"method": "r²SCAN", "program": "dft", "energy_above_hull_meV_per_atom": 59, "magnetic_order": "ferromagnetic", "kind_of_order_is_decided_in_this_method": false}, "notes_on_the_results": {"notes": ["The remaining notes are on the crystal's structure and ground state.", "The magnetic order is undecided, since a rougher run with opposed spins, which are slight within the atomic spheres, ended near or below parallel spins and wasn't followed up.", "In r²SCAN, a gap as narrow as this crystal's is often half the real one, or less.", "By the formula's charges, its Te has a partly filled s shell, so in the real crystal those ions may split into two valences, and have no moments. In our tests the lowest forms of BaBiO₃, SrBiO₃ and BiO₂ had two Bi sites and no moments."]}, "run_times": {"this_property": ["r²SCAN single point with electric field gradients (12 atoms, 243 k-points, spin-polarised): 16 s on 16 vCPUs (Intel Xeon)."]}}